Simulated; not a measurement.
{"formula": "AlP2O6F", "space_group": "C2/c", "property": "refractive index and optical absorption", "method": {"name": "r²SCAN by independent particles, moved to HSE06's gap, without excitons, local fields, phonons or spin–orbit coupling", "program": "dft", "known_error": "In our tests on 54 crystals with direct gaps over 1.2 eV, it missed the refractive index measured below the gap by 3% on average, while Abbe numbers were about a quarter too high, and absorption near the edge was often only half the measured."}, "notes": ["The onsets share the error of HSE06's gap. In our tests on 19 crystals other than halides to which it gave over 6 eV, HSE06 missed the measured gap, mostly an edge of absorption, by 0.65 eV on average, and was usually too narrow.", "The remaining notes are on the crystal's structure and ground state.", "The gap in r²SCAN is typically 20 to 30% too narrow, by our tests."], "structure": {"cell": {"a": 10.874, "b": 11.795, "c": 4.139, "beta": 111.33}, "sites": [["Al", "4e", 0, 0.231, 0.25], ["P", "8f", 0.237, 0.4183, 0.5657], ["O", "8f", 0.1257, 0.1187, 0.366], ["O", "8f", 0.1282, 0.3412, 0.3722], ["O", "8f", 0.2168, 0.4562, 0.9073], ["F", "4e", 0, 0.7678, 0.25]], "relaxed_in": "r²SCAN", "starting_structure": "a calculated one from the Alexandria database"}, "values": {"refractive_index_at_long_wavelengths": 1.52, "electronic_permittivity": 2.32, "refractive_index_at_589_nm": 1.53, "refractive_index_at_589_nm_by_polarisation": {"along c": 1.52, "along b": 1.53, "perpendicular to the bc plane": 1.55}, "birefringence_at_long_wavelengths": 0.033, "birefringence_at_589_nm": 0.035, "abbe_number": 92, "onset_of_direct_absorption_at_1_per_μm_eV": 8.73, "onset_above_band_gap_eV": 0.97, "onset_of_direct_absorption_at_10_per_μm_eV": 9.69, "direct_absorption_at_589_nm_per_μm": 0, "efficiency_of_an_ideal_solar_cell_0.5_μm_thick_by_direct_absorption_percent": 0.0}, "ground_state": {"method": "r²SCAN", "program": "dft", "energy_above_hull_meV_per_atom": 89, "magnetic_order": "none"}, "notes_on_the_results": {"notes": ["Every transition is moved up by 1.22 eV, which makes the least direct gap 8.01 eV, as in HSE06. The band gap in HSE06 is 7.76 eV, and without phonons nothing is absorbed between the two.", "The transition across r²SCAN's least direct gap, at Γ, is forbidden or nearly so: its Kane energy 2|p|²/m is under 0.01 eV. The first transition at that point whose mean Kane energy is 1 eV or more lies 0.72 eV higher.", "Direct absorption that is under 1 per μm, but can still matter in a thick piece, begins at the least direct gap of 8.01 eV.", "Some polarisation reaches 1 per μm at 8.59 eV, and at 9.08 eV all of them do, a spread of 0.49 eV. The first polarisation lies nearly perpendicular to the bc plane and the last along c, 81° apart.", "Up to 15 eV, the mean ε₂, smoothed by 0.1 eV, has a peak of 2.6 at 11.4 eV."]}, "run_times": {"this_property": ["HSE06 single point (20 atoms, 24 k-points): 9 s on 16 vCPUs (AMD EPYC).", "r²SCAN single point with independent-particle optics (20 atoms, 81 k-points, 119 bands, k·p interpolation between the k-points): 64 s on 4 vCPUs (AMD EPYC).", "r²SCAN single point with independent-particle optics (20 atoms, 81 k-points, 1 k-point for the optics, 43 empty bands): 23 s on 4 vCPUs (AMD EPYC).", "Together these used 8.2 vCPU-minutes."]}}